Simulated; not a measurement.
{"formula": "Li6NBr3", "space_group": "P2_1/c", "property": "effective masses", "method": {"name": "r²SCAN without spin–orbit coupling or phonons, as the bare bands' conductivity masses, averaged over each edge's carriers at 300 K", "program": "The DFT code and BoltzTraP2 26.3.1", "known_error": "We have no test on bands as narrow as its holes', whose masses depend strongly on the functional, and whose real carriers often hop as small polarons, while in our tests the electrons' masses of 12 semiconductors were 8% off HSE06's."}, "notes": ["A carrier's mass is the harmonic mean over directions.", "The distance to the next band is the least at one k-point, among the states within 0.1 eV of the edge.", "A density-of-states mass gives the effective density of states at 300 K, and can lie under the conductivity mass where a band isn't parabolic.", "The remaining notes are on the crystal's structure and ground state.", "A real form can lie above another if it is made at high pressure or temperature. DFT can also misrank two forms, as r²SCAN puts rutile above anatase, and hcp Co above bcc.", "The gap in r²SCAN is typically 20 to 30% too narrow, by our tests."], "values": {"electron_mass_mₑ": 0.38, "electron_masses_by_direction_mₑ": {"at 13° from a": 0.4, "across that direction": 0.37}, "electron_density_of_states_mass_mₑ": 0.37, "effective_density_of_conduction_states_at_300_K_per_cm3": 5.7e+18, "conduction_bottom_at": "Γ", "distance_to_the_next_conduction_band_eV": 0.52, "hole_mass_mₑ": 14, "hole_masses_by_direction_mₑ": {"at 14° from a": 9.9, "at 14° from the normal to the ab plane": 15, "along b": 22}, "hole_density_of_states_mass_mₑ": 10, "effective_density_of_valence_states_at_300_K_per_cm3": 8.4e+20, "valence_top_at": "Γ", "distance_to_the_next_valence_band_eV": 0.0}, "structure": {"cell": {"a": 6.197, "b": 6.34, "c": 10.933, "beta": 124.35}, "sites": [["Li", "4e", 0.0793, 0.2359, 0.9207], ["Li", "4e", 0.2308, 0.6611, 0.4727], ["Li", "4e", 0.2909, 0.0768, 0.1953], ["N", "2a", 0, 0, 0], ["Br", "2d", 0.5, 0, 0.5], ["Br", "4e", 0.256, 0.0192, 0.7607]], "relaxed_in": "r²SCAN", "starting_structure": "a calculated one from the Materials Project"}, "ground_state": {"method": "r²SCAN", "program": "dft", "energy_above_hull_meV_per_atom": 17, "magnetic_order": "none"}, "notes_on_the_results": {"notes": ["The remaining notes are on the crystal's structure and ground state.", "Another structure of this formula, one from the Materials Project in space group Ibca, lies 9 meV per atom below the crystal."]}, "run_times": {"this_property": ["r²SCAN single point with band energies, 6 runs (20 atoms, 24 k-points): from 8 s (bands at 48 k-points) to 16 s (bands at 320 k-points) on 16 vCPUs (AMD EPYC), summing to 71 s.", "BoltzTraP2, band interpolation and Boltzmann transport (20 atoms, 7 bands, 448 irreducible k-points): 17 s on 4 vCPUs (AMD EPYC).", "Together these used 20 vCPU-minutes."]}}